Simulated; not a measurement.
{"formula": "La3Rh2Pd2Sn4", "space_group": "Immm", "property": "Mössbauer parameters", "of": {"nucleus": "119Sn"}, "method": {"name": "r²SCAN", "program": "dft", "known_error": "In our tests its isomer shifts missed 27 measured ones by 0.12 mm/s on average, and its splittings were typically a quarter off, and too large for tin(II)."}, "notes": ["The parameters are for atoms at rest. Velocities are for the γ ray of 23.87 keV. The splitting has the sign of eQVzz, for the excited level's tabulated quadrupole moment Q of −132 mb (Stone, IAEA, INDC(NDS)-0833, 2021). A site's number counts its element's sites in the structure's order.", "The isomer shift is against CaSnO₃ or SnO₂, from the density at the nucleus by a straight line that is fitted to the measured shifts of 27 sites. How well it ranks similar crystals hasn't been tested.", "Spin–orbit coupling is left out, which can move the gradients at and beside Sn. In our tests it moved some heavy elements' by next to nothing, and Bi's in Bi₂Se₃ by over half."], "structure": {"cell": {"a": 4.283, "b": 4.634, "c": 26.779}, "sites": [["La", "2a", 0, 0, 0], ["La", "4j", 0.5, 0, 0.3487], ["Rh", "4i", 0, 0, 0.2527], ["Pd", "4j", 0.5, 0, 0.0992], ["Sn", "4i", 0, 0, 0.4471], ["Sn", "4j", 0.5, 0, 0.1977]], "relaxed_in": "r²SCAN", "starting_structure": "a calculated one from the Open Quantum Materials Database"}, "values": {"sites": {"Sn1": {"isomer_shift_mm_per_s": 1.8, "quadrupole_splitting_mm_per_s": 1.09, "Vzz_1e21_V_per_m2": -12.3, "asymmetry": 0.63, "Vzz_axis": "along b"}, "Sn2": {"isomer_shift_mm_per_s": 1.68, "quadrupole_splitting_mm_per_s": 0.38, "Vzz_1e21_V_per_m2": -4.43, "asymmetry": 0.47, "Vzz_axis": "along c (towards a neighbouring Pd)"}}, "mean_isomer_shift_mm_per_s": 1.74}, "ground_state": {"method": "r²SCAN", "program": "dft", "energy_above_hull_meV_per_atom": 39, "magnetic_order": "none"}, "notes_on_the_results": {"notes": ["By Löwdin's projections, Sn1's valence shell holds 1.35 s and 3.04 p electrons, of which the p orbital along the axis of Vzz holds 1.10 electrons, and the two across it 0.97 each on average; Sn2's valence shell holds 1.34 s and 2.85 p electrons, of which the p orbital along the axis of Vzz holds 0.99 electrons, and the two across it 0.93 each on average. These counts move charge from anions to cations, so they compare only between sites with like neighbours, and to about 0.03 electron. In our tests an imbalance of under 0.2 electron followed the gradient poorly. In a few test crystals an s electron was worth about +3.6 mm/s of shift, and a p electron −0.4."]}, "run_times": {"this_property": ["r²SCAN single point with electric field gradients, 2 runs (11 atoms): 15 s (432 k-points) and 19 s (675 k-points) on 16 vCPUs (AMD EPYC).", "r²SCAN single point (11 atoms, 432 k-points): 23 s on 16 vCPUs (AMD EPYC).", "Together these used 15 vCPU-minutes."]}}